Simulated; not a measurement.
{"material": "amorphous SiO₂/largely crystalline HfO₂ with an oxide layer of 50% Ba and 50% Sc", "family": "dipole layers between amorphous silica and largely crystalline hafnia", "design": {"dopant": "Sc", "codopant": "Ba", "share": 50}, "added_cations_1e14_per_cm2": {"Ba": 3.63, "Sc": 3.63}, "method": "Learned potentials made this structure. NEP89 quenched the two films, and PET-MAD relaxed them, and then, with every mass set to 25 u, melted the middle of the stack at 5000 K, held it at 3200 K for 4.5 ps, cooled it to 1400 K in 9 ps and then to 100 K, and relaxed it. r²SCAN at 500 eV (PAW, Γ point, dipole correction) then relaxed it for up to 12 steps, towards 0.12 eV/Å. Atoms tagged 0 stayed where the potentials put them, and those tagged 2 moved as one body. The undoped stacks' and crystalline oxides' values were calculated beforehand in the DFT code, with the same PAW files. A threshold shift is the vacuum step of a blank, which is the same stack with a layer of HfO₂, less this stack's.", "check_against_measurements": "This method missed its check: for six elements, differences between mean shifts were 0.32 V off, where 0.25 was allowed and predicting no change gives 0.44. That supports a large change's direction, and not its size. The other quantities are unchecked. No measured shift was compared for Ba. Measured with Sc alone, in other stacks: −0.05 V for a whole film of its oxide, with fixed charge taken out (Adachi et al., ECS Transactions 11(4), 157, 2007).", "limits": "There is no silicon channel, gate metal or fixed charge, and the layer was put at the interface by hand. The potentials have no explicit long-range electrostatics. PET-MAD's energies favour large dipoles more than r²SCAN's do, so it probably exaggerates differences between layers. The slab's free faces can set its gap. The melt's height is fixed by an assumed volume for each oxide, which the added thickness mostly repeats.", "note": "This is one small glass. Its step scatters from glass to glass by 0.6 to 1.2 V, depending on the layer, so only the mean of many is a prediction. A state's shares are as the DFT code divides it among the atoms, and another division would give other shares.", "zero_of_the_shifts": "The blank only adds HfO₂ to HfO₂, which should shift nothing, yet its vacuum step lies 0.26 ± 0.05 V from that of the stack with no layer, for an unknown cause. So the zero of these shifts is unsure by about that much, and those from the blank were mostly more negative than the measured ones.", "threshold_shift_of_all_cells_V": {"mean": -0.88, "standard_error": 0.081, "cells": 128, "mean_from_the_stack_with_no_layer": -0.615}, "r2SCAN": {"vacuum_step_hafnia_less_silica_eV": -1.021, "slab_gap_eV": 4.143, "highest_filled_state_shares": {"Si": 0.0, "O": 0.95, "Hf": 0.05, "Ba": 0.0, "Sc": 0.0}, "lowest_empty_state_shares": {"Si": 0.01, "O": 0.45, "Hf": 0.28, "Ba": 0.2, "Sc": 0.06}, "threshold_shift_V": -0.845, "largest_force_left_eV_per_angstrom": 0.118, "dopants": {"Ba": {"effective_coordination_number": 5.06, "oxygen_bond_angstrom": 2.698, "share_of_its_oxygens_on_Si": 0.5, "share_of_its_oxygens_on_Hf": 0.5}, "Sc": {"effective_coordination_number": 5.28, "oxygen_bond_angstrom": 2.099, "share_of_its_oxygens_on_Si": 0.74, "share_of_its_oxygens_on_Hf": 0.26}}, "Si_O_Si_bridges": 42, "oxygens_on_one_Si": 12, "O_O_bonds": 0}, "structure_from_the_learned_potentials": {"cell_angstrom": [10.5, 10.5, 29.0], "elements": "Si O O O O Si O Si O O O O O O O O Si O O O O Si Si O Si Si Si Si O O O O O O O O O Si O O O Si Si O O O Si O Si Si Si Si O O Si O O O O O O O Si Si O O Si Si O Si O O O O O O O Hf O O O O O O Hf Hf Hf Hf Hf Hf Hf O O Hf Hf Hf Hf Hf Hf Hf Hf Hf Hf O O O O O Hf O O O Hf O O Hf O O O O O O O O O O O O O Hf O O Hf O O O O O Hf O O O O O O Ba O O O O Sc Ba O O O Sc O Sc O Ba Ba Sc", "tags": "000001100110010111111111100010001000000110111110011101001001010011111110221112121112121112222121111112212212211121221112221222122211222211122112111111111111111111", "positions_angstrom": [[9.438, 1.567, 7.323], [3.667, 6.087, 7.483], [10.252, 8.343, 5.703], [7.912, 2.169, 7.476], [0.241, 3.894, 8.604], [3.221, 8.478, 13.111], [6.947, 2.212, 14.052], [0.986, 3.529, 7.231], [6.335, 0.138, 7.238], [6.139, 6.491, 12.194], [5.31, 0.701, 11.531], [3.45, 8.221, 9.006], [4.907, 9.695, 5.346], [1.507, 2.37, 10.353], [9.073, 8.654, 8.202], [3.242, 5.137, 11.216], [2.28, 6.415, 11.211], [7.387, 2.166, 11.307], [1.423, 6.182, 9.817], [7.149, 9.511, 12.783], [4.53, 9.472, 13.209], [6.122, 7.223, 10.74], [7.818, 2.73, 12.774], [3.183, 7.689, 11.662], [0.096, 5.232, 9.547], [6.342, 1.71, 7.593], [2.511, 9.424, 8.416], [1.383, 8.343, 5.906], [1.175, 6.445, 12.401], [2.467, 2.821, 7.353], [5.47, 8.047, 7.286], [5.261, 2.635, 6.777], [7.505, 4.339, 12.677], [9.355, 0.16, 6.542], [1.267, 4.969, 6.557], [10.402, 2.577, 6.467], [9.43, 6.233, 8.943], [3.481, 10.419, 5.758], [10.253, 1.352, 8.717], [1.805, 10.301, 9.529], [5.385, 6.512, 9.488], [2.72, 5.62, 6.236], [6.275, 5.23, 13.275], [10.186, 4.701, 11.08], [5.944, 1.741, 9.143], [5.536, 8.714, 10.874], [3.911, 3.903, 11.989], [7.583, 8.795, 5.957], [6.082, 9.27, 6.422], [5.898, 1.964, 10.711], [5.706, 9.747, 12.101], [9.098, 7.714, 9.497], [2.229, 6.995, 5.472], [0.217, 0.515, 11.409], [9.071, 9.065, 6.613], [2.196, 9.582, 5.187], [2.832, 2.94, 12.662], [1.453, 8.596, 7.512], [3.56, 4.339, 5.57], [7.695, 7.505, 10.38], [3.37, 10.364, 7.398], [9.962, 8.336, 10.689], [4.518, 7.212, 8.295], [3.714, 2.834, 6.256], [0.98, 1.254, 13.759], [0.469, 4.29, 13.499], [0.589, 10.426, 12.912], [10.368, 5.458, 12.565], [4.845, 4.437, 13.211], [0.809, 1.015, 9.916], [4.918, 3.211, 10.939], [3.457, 1.497, 5.327], [0.143, 9.928, 21.786], [3.647, 2.154, 21.994], [0.956, 6.206, 17.117], [0.098, 0.985, 18.042], [5.481, 3.917, 19.793], [7.146, 0.682, 23.375], [0.074, 3.638, 18.082], [7.142, 9.927, 21.788], [5.171, 0.924, 19.817], [6.855, 6.615, 18.813], [8.848, 2.003, 16.215], [5.394, 7.088, 23.806], [8.489, 7.844, 18.425], [3.645, 0.68, 23.374], [9.631, 5.346, 17.014], [6.947, 10.341, 19.684], [1.906, 7.465, 18.494], [1.894, 8.519, 22.271], [8.895, 3.272, 22.29], [8.892, 4.646, 23.76], [1.895, 1.832, 23.81], [8.95, 2.166, 18.319], [5.394, 8.518, 22.27], [0.145, 10.122, 19.629], [1.854, 2.129, 18.103], [5.123, 2.306, 18.244], [7.318, 4.897, 19.566], [3.476, 4.827, 19.643], [3.634, 10.02, 19.529], [7.143, 5.938, 23.385], [3.644, 5.939, 23.384], [5.385, 8.93, 20.131], [8.893, 7.087, 23.806], [5.393, 9.893, 23.738], [8.886, 0.739, 19.836], [1.892, 4.646, 23.759], [5.395, 3.27, 22.291], [3.617, 1.023, 17.747], [9.243, 4.392, 15.393], [1.914, 8.706, 20.167], [0.144, 5.938, 23.384], [3.194, 7.625, 14.449], [3.642, 4.678, 21.805], [0.145, 0.682, 23.374], [1.93, 0.699, 19.695], [7.039, 1.506, 18.32], [0.073, 8.602, 18.247], [0.143, 4.68, 21.804], [5.394, 4.646, 23.759], [7.144, 4.68, 21.804], [9.313, 5.954, 19.12], [0.144, 2.156, 21.995], [8.897, 9.891, 23.739], [1.893, 7.088, 23.804], [3.704, 6.299, 18.412], [3.644, 7.402, 21.989], [0.143, 7.401, 21.987], [8.894, 8.517, 22.271], [8.81, 7.096, 16.566], [8.891, 3.527, 20.143], [1.896, 3.27, 22.29], [8.895, 1.83, 23.812], [7.144, 7.401, 21.988], [7.146, 2.156, 21.996], [1.724, 5.989, 19.927], [7.84, 4.122, 17.744], [0.231, 4.674, 19.816], [5.397, 1.831, 23.813], [1.895, 9.893, 23.739], [1.862, 3.414, 20.116], [8.812, 8.748, 20.192], [3.639, 9.927, 21.786], [1.557, 2.448, 16.134], [3.661, 1.813, 14.794], [1.89, 9.454, 13.042], [3.248, 8.825, 17.911], [9.857, 9.544, 13.512], [7.256, 9.329, 17.896], [0.843, 2.701, 12.171], [0.7, 7.591, 14.943], [9.351, 2.377, 13.056], [3.435, 3.542, 18.148], [6.505, 5.447, 14.852], [7.258, 3.571, 15.666], [5.598, 2.741, 16.372], [8.772, 8.314, 12.263], [9.272, 6.536, 13.056], [5.15, 7.241, 16.661], [7.766, 10.476, 15.33], [10.404, 2.739, 15.009]]}, "structure_after_r2SCAN": {"cell_angstrom": [10.5, 10.5, 29.0], "elements": "Si O O O O Si O Si O O O O O O O O Si O O O O Si Si O Si Si Si Si O O O O O O O O O Si O O O Si Si O O O Si O Si Si Si Si O O Si O O O O O O O Si Si O O Si Si O Si O O O O O O O Hf O O O O O O Hf Hf Hf Hf Hf Hf Hf O O Hf Hf Hf Hf Hf Hf Hf Hf Hf Hf O O O O O Hf O O O Hf O O Hf O O O O O O O O O O O O O Hf O O Hf O O O O O Hf O O O O O O Ba O O O O Sc Ba O O O Sc O Sc O Ba Ba Sc", "tags": "000001100110010111111111100010001000000110111110011101001001010011111110221112121112121112222121111112212212211121221112221222122211222211122112111111111111111111", "positions_angstrom": [[9.438, 1.567, 7.323], [3.667, 6.087, 7.483], [10.252, 8.343, 5.703], [7.912, 2.169, 7.476], [0.241, 3.894, 8.604], [3.108, 8.527, 13.065], [6.704, 2.278, 13.987], [0.986, 3.529, 7.231], [6.335, 0.138, 7.238], [6.086, 6.61, 12.182], [5.183, 0.706, 11.468], [3.45, 8.221, 9.006], [4.907, 9.695, 5.346], [1.462, 2.375, 10.391], [9.073, 8.654, 8.202], [3.133, 5.148, 11.16], [2.199, 6.438, 11.187], [7.244, 2.232, 11.286], [1.37, 6.219, 9.781], [7.059, 9.572, 12.707], [4.46, 9.451, 13.15], [6.091, 7.262, 10.699], [7.633, 2.8, 12.759], [3.089, 7.72, 11.635], [0.078, 5.231, 9.536], [6.342, 1.71, 7.593], [2.511, 9.424, 8.416], [1.383, 8.343, 5.906], [1.096, 6.454, 12.377], [2.467, 2.821, 7.353], [5.47, 8.047, 7.286], [5.261, 2.635, 6.777], [7.373, 4.417, 12.658], [9.355, 0.16, 6.542], [1.267, 4.969, 6.557], [10.402, 2.577, 6.467], [9.43, 6.233, 8.943], [3.481, 10.419, 5.758], [10.253, 1.352, 8.717], [1.804, 10.312, 9.53], [5.376, 6.495, 9.474], [2.72, 5.62, 6.236], [6.15, 5.332, 13.234], [10.139, 4.711, 11.06], [5.892, 1.759, 9.12], [5.49, 8.75, 10.781], [3.784, 3.926, 11.973], [7.583, 8.795, 5.957], [6.082, 9.27, 6.422], [5.77, 1.988, 10.683], [5.61, 9.766, 12.031], [9.082, 7.711, 9.488], [2.229, 6.995, 5.472], [0.114, 0.52, 11.372], [9.071, 9.065, 6.613], [2.196, 9.582, 5.187], [2.692, 3.019, 12.702], [1.453, 8.596, 7.512], [3.56, 4.339, 5.57], [7.662, 7.524, 10.337], [3.37, 10.364, 7.398], [9.928, 8.331, 10.691], [4.518, 7.212, 8.295], [3.714, 2.834, 6.256], [0.802, 1.303, 13.743], [0.301, 4.338, 13.509], [0.478, 10.474, 12.885], [10.269, 5.499, 12.536], [4.735, 4.54, 13.126], [0.793, 1.017, 9.924], [4.744, 3.192, 10.907], [3.457, 1.497, 5.327], [-0.32, 10.248, 21.674], [3.184, 2.474, 21.882], [0.49, 6.432, 17.101], [-0.332, 1.254, 17.97], [5.038, 4.222, 19.693], [6.683, 1.002, 23.262], [-0.374, 3.916, 17.981], [6.679, 10.248, 21.675], [4.732, 1.222, 19.745], [6.414, 6.897, 18.692], [8.443, 2.205, 16.166], [4.931, 7.409, 23.693], [8.065, 8.127, 18.307], [3.182, 1.0, 23.261], [9.146, 5.603, 16.893], [6.515, 10.631, 19.578], [1.477, 7.754, 18.407], [1.431, 8.839, 22.158], [8.432, 3.592, 22.178], [8.43, 4.966, 23.647], [1.433, 2.152, 23.698], [8.526, 2.441, 18.263], [4.932, 8.839, 22.158], [-0.294, 10.401, 19.527], [1.423, 2.416, 18.059], [4.696, 2.6, 18.184], [6.882, 5.192, 19.461], [3.03, 5.127, 19.536], [3.199, 10.318, 19.407], [6.681, 6.258, 23.272], [3.181, 6.259, 23.272], [4.932, 9.223, 20.004], [8.431, 7.408, 23.693], [4.93, 10.213, 23.625], [8.458, 1.034, 19.771], [1.429, 4.966, 23.647], [4.932, 3.591, 22.179], [3.199, 1.3, 17.694], [8.929, 4.563, 15.301], [1.471, 9.011, 20.049], [-0.319, 6.258, 23.271], [3.039, 7.706, 14.423], [3.179, 4.999, 21.693], [-0.318, 1.002, 23.261], [1.49, 0.997, 19.62], [6.609, 1.814, 18.279], [-0.373, 8.882, 18.142], [-0.32, 5.0, 21.691], [4.931, 4.967, 23.646], [6.682, 5.001, 21.692], [8.843, 6.243, 19.017], [-0.318, 2.477, 21.882], [8.434, 10.211, 23.626], [1.43, 7.408, 23.691], [3.258, 6.588, 18.303], [3.182, 7.722, 21.876], [-0.32, 7.722, 21.874], [8.432, 8.838, 22.158], [8.382, 7.385, 16.436], [8.453, 3.832, 20.038], [1.433, 3.591, 22.178], [8.432, 2.151, 23.7], [6.681, 7.722, 21.875], [6.683, 2.476, 21.884], [1.289, 6.298, 19.85], [7.404, 4.392, 17.631], [-0.209, 4.996, 19.698], [4.934, 2.151, 23.7], [1.432, 10.214, 23.626], [1.404, 3.724, 20.006], [8.344, 9.048, 20.071], [3.177, 10.247, 21.673], [1.202, 2.63, 16.083], [3.308, 1.787, 14.873], [1.811, 9.541, 12.995], [2.788, 9.118, 17.768], [9.76, 9.576, 13.484], [6.85, 9.626, 17.769], [0.722, 2.746, 12.182], [0.551, 7.657, 14.885], [9.16, 2.414, 13.06], [2.999, 3.827, 18.058], [6.304, 5.584, 14.806], [6.901, 3.664, 15.61], [5.176, 2.954, 16.295], [8.678, 8.361, 12.221], [9.18, 6.591, 13.004], [4.811, 7.442, 16.56], [7.633, 10.54, 15.218], [10.069, 2.905, 14.983]]}, "run_times": ["melt and quench of 2 cells with the learned potential PET-MAD, 64 runs (162 atoms): 1,989 to 7,762 s each on 4 vCPUs (AMD EPYC, Intel Xeon).", "r²SCAN relaxation, 128 runs (162 atoms): 109 to 644 s each on 16 vCPUs (AMD EPYC, Intel Xeon).", "HSE06 single point, 4 runs (162 atoms): 524 to 730 s each on 16 vCPUs (AMD EPYC)."]}